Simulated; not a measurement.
{"reaction": "In(OH) → In + OH", "what": "Loss of OH from hydroxoindium as a radical, in the gas", "ligands": {"OH": "hydroxo"}, "about": "Each species is calculated as one uncharged molecule in vacuum, in its lowest form found, whatever its form in a real solid, liquid or vapour. Molecules are chosen to fill series, and some have never been made.", "series": ["Loss of OH from M(OH) as a radical, in the gas", "Loss of X from InX as a radical, in the gas", "Loss of OH from In(OH)ₙ as a radical, in the gas"], "method": {"program": "The DFT code, in Gaussian basis sets, with all electrons and scalar relativity (X2C).", "structures": "Shapes, conformers and spins were searched with the learned potential OrbMol-v2. The lowest few of each spin were then relaxed in PBE0-D3(BJ), which also gave the harmonic vibrations. That used x2c-TZVPPall on C and H, and the energies' basis on other atoms.", "energies": "Single points on those structures, each with a search for lower electronic states, in x2c-TZVPPall (quadruple zeta from K on) with added diffuse functions, and with no counterpoise correction. Open shells are unrestricted, and so is a singlet where that lowers it. Each species has the spin that is lowest in ωB97M-V, which is the main method. ωB97M(2) is a double hybrid.", "CCSD(T)": "On restricted Hartree–Fock orbitals, in x2c-TZVPPall, plus MP2's change on going to x2c-QZVPPall with added diffuse functions. Hf to Hg instead have cc-pwCVTZ-PP and cc-pwCVQZ-PP, with core potentials. The valence is correlated, with any shells just under it, and the rest is frozen. It isn't extrapolated to a complete basis.", "thermal_terms": "An ideal gas at 1 bar, of rigid rotors with PBE0-D3(BJ)'s unscaled harmonic vibrations. The entropy of modes under about 100 cm⁻¹ is damped by Grimme's formula. Only one conformer counts, so entropies and free energies of floppy molecules are rough. All the methods share these terms, and the spin–orbit shift.", "charges_and_bond_orders": "Intrinsic charges and spin populations come from the DFT code's own form of intrinsic atomic orbitals, and bond orders are Wiberg–Mayer indices in similar orbitals.", "spin_orbit_coupling": "Only degenerate radicals' first-order lowering is counted, from their PBE0 orbitals, or for a free atom from the DFT code's built-in PBE atom."}, "check_against_measurements": "This reaction counts as unchecked, as the check had too few cases like it. On 36 measured main-group bond enthalpies (nearly all to H, halogens or alkyls, and none of them to Ga or In), ωB97M-V is off by a mean of 10 kJ/mol (3.1%), and passes the marks that were set beforehand.", "check_of_the_search": "Of 139 random reactions that were searched again, with 2.5 times the effort and other random starts, 0 of 263 species and 2 of 32 saddles came out over 4 kJ/mol lower. The largest fall in a barrier was 41 kJ/mol (13%). The reaction enthalpies moved by a mean of 0.1 kJ/mol (0.04%). That leaves out 1 whose repeat hadn't ended.", "doubts": ["In has a degenerate ground state, whose spin–orbit lowering (about 19 kJ/mol to first order) is treated only roughly, and may be missed in part or wholly. Every method shares that error."], "products_less_reactants": {"enthalpy_at_298_K_kJ_per_mol": {"ωB97M-V": 389.9, "PBE0-D3(BJ)": 379.3, "r²SCAN-D4": 387.2, "ωB97M(2)": 396.4, "CCSD(T)": 390.7}, "agreement": "The 5 values agree on its sign. They span 17 kJ/mol, or 4% of ωB97M-V's.", "its_parts_kJ_per_mol": {"ωB97M-V electronic energy": 412.1, "spin–orbit shift": -19.7, "PBE0-D3(BJ) zero-point energy": -6.9, "heating to 298 K": 4.3}, "PBE0-D3(BJ)_entropy_at_298_K_J_per_mol_K": 102, "ωB97M-V_Gibbs_energy_at_1_bar_kJ_per_mol": {"298 K": 360, "500 K": 339, "700 K": 318}, "D3(BJ)_dispersion's_part_of_PBE0's_value_kJ_per_mol": 2.6}, "the_broken_bond_in_PBE0-D3(BJ)": {"ligand": "OH", "distances_Å": {"In–O": 2.022}, "bond_order": 0.86, "relaxed_force_constant_N_per_m": 235, "ligand's_intrinsic_charge_e": -0.54, "ligand's_Bader_charge_e": -0.71, "electronic_energy_to_part_the_unrelaxed_fragments_kJ_per_mol": 401, "their_relaxation_afterwards_kJ_per_mol": {"the rest": 0, "the ligand": 0}}, "ceilings_on_the_rate": {"method": "A rough ceiling, as no path was searched: the equilibrium constant, times the rate at which the two products would rejoin if every collision of hard spheres 5 Å across did so, and at most kT/h. A barrier to rejoining, a change of spin or the need to line up makes the real rate lower, perhaps by powers of ten. It's the forward rate alone, in the high-pressure limit, so a small molecule at a reactor's pressure can be far slower, and a surface far faster. The rates aren't checked against measurements, and an error of 10 kJ/mol changes one 8-fold at 300 °C. The methods share their entropies, whose error can be tenfold too, and isn't in the spread.", "200 °C": {"log10_of_the_rate_per_s": {"ωB97M-V": -27.7, "PBE0-D3(BJ)": -26.5, "r²SCAN-D4": -27.4, "ωB97M(2)": -28.4, "CCSD(T)": -27.8}, "spread_across_methods_in_powers_of_ten": 1.9, "in_ωB97M-V": {"set_by": "the products' parting", "ΔH_kJ_per_mol": 391, "log10_of_the_prefactor_of_exp(−ΔH/RT)_per_s": 15.4}}, "300 °C": {"log10_of_the_rate_per_s": {"ωB97M-V": -20.2, "PBE0-D3(BJ)": -19.3, "r²SCAN-D4": -20.0, "ωB97M(2)": -20.8, "CCSD(T)": -20.3}, "spread_across_methods_in_powers_of_ten": 1.6, "in_ωB97M-V": {"set_by": "the products' parting", "ΔH_kJ_per_mol": 391, "log10_of_the_prefactor_of_exp(−ΔH/RT)_per_s": 15.4}}, "400 °C": {"log10_of_the_rate_per_s": {"ωB97M-V": -15.0, "PBE0-D3(BJ)": -14.1, "r²SCAN-D4": -14.8, "ωB97M(2)": -15.5, "CCSD(T)": -15.0}, "spread_across_methods_in_powers_of_ten": 1.3, "in_ωB97M-V": {"set_by": "the products' parting", "ΔH_kJ_per_mol": 392, "log10_of_the_prefactor_of_exp(−ΔH/RT)_per_s": 15.4}}}, "species": [{"species": "In(OH)", "name": "hydroxoindium", "formula": "HInO", "spin": "singlet", "spins_tried": ["singlet", "triplet"], "starts_relaxed": {"by the learned potential": 14, "by DFT, until clearly higher": 6}, "in_PBE0-D3(BJ)": {"bonds_to_the_centre": [{"ligand": "OH", "count": 1, "distances_Å": {"In–O": 2.022}, "bond_order": 0.86, "relaxed_force_constant_N_per_m": 235, "ligand's_intrinsic_charge_e": -0.54}], "centre's_charge_e": {"intrinsic": 0.55, "Bader": 0.71}, "dipole_moment_D": 1.95, "highest_filled_level_eV": -6.8, "orbital_gap_eV": 5.38, "zero_point_energy_kJ_per_mol": 29.4, "entropy_at_298_K_J_per_mol_K": 256, "strongest_harmonic_infrared_bands_[cm⁻¹,km/mol]": [[456, 91], [547, 93], [3920, 34]], "atoms_Å": "In 0.000 0.000 0.000; O -0.841 1.158 -1.429; H -0.394 1.818 -1.960"}}, {"species": "In", "name": "indium atom", "formula": "In", "spin": "doublet", "⟨S²⟩_in_ωB97M-V": 0.753, "spins_tried": ["doublet", "quartet"], "in_PBE0-D3(BJ)": {"centre's_intrinsic_spin_population": 1.0, "dipole_moment_D": 0.0, "highest_filled_level_eV": -3.6, "orbital_gap_eV": 1.68, "zero_point_energy_kJ_per_mol": 0.0, "entropy_at_298_K_J_per_mol_K": 174, "atoms_Å": "In 0.000 0.000 0.000"}}, {"species": "OH", "name": "hydroxyl radical", "formula": "HO", "smiles": "[OH]", "spin": "doublet", "⟨S²⟩_in_ωB97M-V": 0.753}], "run_times": ["search over shapes, conformers and spins, with the learned potential OrbMol-v2, 2 runs (2 to 3 atoms): 10 to 14 s each on 4 vCPUs (AMD EPYC, Intel Xeon).", "PBE0-D3(BJ) relaxations and vibrations, in the DFT code, 3 runs (1 to 3 atoms): 5 to 111 s each on 4 vCPUs (AMD EPYC).", "single points in four functionals, with PBE0's charges and bond orders, in the DFT code, 3 runs (1 to 3 atoms): 8 to 49 s each on 4 vCPUs (AMD EPYC).", "PBE0 single points without and with spin–orbit coupling, in the DFT code, 3 runs (1 to 3 atoms): 4 to 10 s each on 4 vCPUs (AMD EPYC).", "CCSD(T) in a triple-zeta basis, and MP2 in a quadruple-zeta one, in the DFT code, 3 runs (1 to 3 atoms): 3 to 14 s each on 4 vCPUs (AMD EPYC).", "PBE0-D3(BJ) single points of the two unrelaxed fragments, in the DFT code (1 atoms): 11 s on 4 vCPUs (AMD EPYC)."]}